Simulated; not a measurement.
{"material": "amorphous SiO₂/largely crystalline HfO₂ with an oxide layer of 75% La and 25% Ga", "family": "dipole layers between amorphous silica and largely crystalline hafnia", "design": {"dopant": "La", "codopant": "Ga", "share": 25}, "added_cations_1e14_per_cm2": {"Ga": 1.81, "La": 5.44}, "method": "Learned potentials made this structure. NEP89 quenched the two films, and PET-MAD relaxed them, and then, with every mass set to 25 u, melted the middle of the stack at 5000 K, held it at 3200 K for 4.5 ps, cooled it to 1400 K in 9 ps and then to 100 K, and relaxed it. r²SCAN at 500 eV (PAW, Γ point, dipole correction) then relaxed it for up to 12 steps, towards 0.12 eV/Å. Atoms tagged 0 stayed where the potentials put them, and those tagged 2 moved as one body. The undoped stacks' and crystalline oxides' values were calculated beforehand in the DFT code, with the same PAW files. A threshold shift is the vacuum step of a blank, which is the same stack with a layer of HfO₂, less this stack's.", "check_against_measurements": "This method missed its check: for six elements, differences between mean shifts were 0.32 V off, where 0.25 was allowed and predicting no change gives 0.44. That supports a large change's direction, and not its size. The other quantities are unchecked. No measured shift was compared for Ga.", "limits": "There is no silicon channel, gate metal or fixed charge, and the layer was put at the interface by hand. The potentials have no explicit long-range electrostatics. PET-MAD's energies favour large dipoles more than r²SCAN's do, so it probably exaggerates differences between layers. The slab's free faces can set its gap. The melt's height is fixed by an assumed volume for each oxide, which the added thickness mostly repeats.", "note": "This is one small glass. Its step scatters from glass to glass by 0.6 to 1.2 V, depending on the layer, so only the mean of many is a prediction. A state's shares are as the DFT code divides it among the atoms, and another division would give other shares.", "zero_of_the_shifts": "The blank only adds HfO₂ to HfO₂, which should shift nothing, yet its vacuum step lies 0.26 ± 0.05 V from that of the stack with no layer, for an unknown cause. So the zero of these shifts is unsure by about that much, and those from the blank were mostly more negative than the measured ones.", "threshold_shift_of_all_cells_V": {"mean": -0.557, "standard_error": 0.062, "cells": 128, "mean_from_the_stack_with_no_layer": -0.292}, "r2SCAN": {"vacuum_step_hafnia_less_silica_eV": -1.331, "slab_gap_eV": 4.046, "highest_filled_state_shares": {"Si": 0.03, "O": 0.95, "Hf": 0.0, "La": 0.02, "Ga": 0.0}, "lowest_empty_state_shares": {"Si": 0.02, "O": 0.51, "Hf": 0.24, "La": 0.09, "Ga": 0.15}, "threshold_shift_V": -0.452, "largest_force_left_eV_per_angstrom": 0.082, "dopants": {"Ga": {"effective_coordination_number": 4.35, "oxygen_bond_angstrom": 1.904, "share_of_its_oxygens_on_Si": 0.44, "share_of_its_oxygens_on_Hf": 0.67}, "La": {"effective_coordination_number": 5.14, "oxygen_bond_angstrom": 2.42, "share_of_its_oxygens_on_Si": 0.7, "share_of_its_oxygens_on_Hf": 0.39}}, "Si_O_Si_bridges": 40, "oxygens_on_one_Si": 16, "O_O_bonds": 0}, "structure_from_the_learned_potentials": {"cell_angstrom": [10.5, 10.5, 30.0], "elements": "Si Si Si O O Si O Si O O O O O Si O Si O Si O O O Si O O Si O O O O O Si Si Si O Si Si O Si O O O O Si O Si O O O O O Si Si O O O Si Si O O O Si O O Si O O O O O O O O O O Hf O Hf Hf Hf O O Hf O O O O O O Hf Hf O Hf Hf O O Hf Hf O O Hf Hf Hf O O O Hf O Hf O Hf Hf O O O O O Hf O O Hf O O O O O O O O O O Hf O O O O O Hf O O Hf O O O Hf La O O O O La O O O O Ga O O Ga La O La O La La", "tags": "01111111100001010101110111110010001100111110011111000000000100001001011121112222112112211221212212122121211122121112112211112121121122212122222111111111111111111111", "positions_angstrom": [[6.223, 4.49, 6.847], [5.628, 4.337, 9.796], [6.683, 2.046, 11.856], [1.107, 4.829, 13.998], [0.444, 7.425, 11.108], [2.576, 5.346, 10.142], [1.259, 4.885, 9.329], [7.618, 4.296, 15.712], [9.019, 4.607, 14.932], [4.187, 0.811, 6.196], [7.568, 8.087, 6.298], [6.368, 3.982, 8.375], [7.666, 4.291, 6.099], [5.073, 5.817, 14.403], [9.73, 7.758, 7.779], [3.526, 10.213, 11.839], [4.166, 2.169, 8.39], [5.752, 8.2, 12.71], [9.373, 4.705, 8.033], [8.122, 2.632, 12.355], [0.756, 10.299, 14.464], [1.542, 1.144, 13.902], [4.89, 8.663, 6.651], [7.61, 7.148, 15.865], [9.459, 7.765, 11.707], [4.017, 4.688, 9.71], [6.35, 5.698, 10.323], [7.152, 0.633, 11.042], [3.679, 10.112, 8.49], [10.27, 10.38, 7.507], [7.585, 0.402, 9.414], [9.988, 9.17, 8.52], [6.169, 7.696, 7.107], [6.127, 0.39, 8.672], [6.894, 7.209, 10.135], [2.439, 5.474, 13.289], [9.416, 6.224, 5.75], [9.2, 7.764, 6.244], [9.942, 3.504, 10.507], [2.328, 4.988, 11.728], [8.469, 7.147, 10.542], [9.367, 9.308, 12.164], [1.65, 8.16, 10.325], [8.571, 9.499, 9.198], [10.389, 3.931, 9.046], [4.675, 6.986, 15.463], [8.654, 1.545, 9.238], [5.933, 3.096, 10.814], [2.69, 6.981, 9.929], [5.767, 1.686, 13.134], [9.216, 4.729, 6.403], [3.746, 9.859, 6.87], [6.428, 7.874, 8.73], [5.076, 3.48, 6.241], [2.205, 9.547, 6.329], [0.645, 10.102, 6.173], [0.906, 2.618, 6.504], [0.977, 9.071, 9.141], [0.717, 1.18, 5.701], [3.795, 4.865, 14.025], [3.995, 2.358, 6.77], [5.842, 6.102, 6.809], [2.51, 2.918, 6.378], [4.596, 0.791, 9.153], [4.291, 0.647, 10.743], [0.59, 2.769, 8.124], [10.373, 3.712, 5.827], [2.368, 9.313, 11.19], [10.183, 8.895, 5.478], [9.271, 6.846, 13.034], [4.441, 9.188, 12.718], [2.422, 7.054, 13.435], [9.737, 4.71, 22.7], [0.866, 6.05, 20.848], [6.352, 4.659, 20.349], [2.712, 1.793, 18.468], [0.988, 0.575, 22.993], [6.237, 8.484, 24.089], [2.733, 3.237, 24.092], [6.237, 9.957, 22.7], [4.667, 5.852, 20.91], [9.734, 1.781, 20.36], [6.237, 1.985, 22.507], [2.531, 4.334, 19.803], [9.155, 1.193, 18.321], [4.485, 1.94, 24.465], [0.987, 1.945, 24.465], [4.315, 0.807, 20.896], [6.138, 1.365, 20.247], [9.737, 3.239, 24.092], [2.738, 9.96, 22.706], [9.631, 7.21, 20.467], [6.234, 3.236, 24.091], [6.283, 6.082, 18.954], [0.987, 7.193, 24.465], [9.74, 8.488, 24.094], [7.69, 9.949, 18.202], [2.737, 1.988, 22.506], [6.252, 8.247, 11.196], [4.487, 0.574, 22.991], [4.485, 5.822, 22.985], [5.996, 8.57, 15.85], [6.24, 7.234, 22.503], [3.912, 8.092, 19.795], [7.983, 1.941, 24.463], [7.886, 6.768, 17.796], [8.015, 5.752, 20.94], [0.62, 8.047, 17.84], [7.988, 7.191, 24.458], [0.986, 5.827, 22.989], [5.823, 7.915, 19.999], [0.983, 4.388, 24.518], [8.039, 0.765, 20.896], [7.494, 3.111, 19.667], [9.792, 6.272, 18.572], [4.486, 4.382, 24.513], [0.844, 4.797, 18.778], [10.217, 3.497, 19.664], [9.743, 1.99, 22.508], [2.738, 8.486, 24.092], [2.372, 1.751, 15.175], [8.034, 8.095, 19.581], [0.519, 2.063, 13.053], [7.33, 10.088, 16.183], [7.985, 4.383, 24.514], [6.297, 8.298, 17.839], [9.739, 9.96, 22.705], [6.461, 1.228, 18.192], [5.46, 6.625, 13.037], [6.236, 4.707, 22.7], [2.834, 6.515, 20.291], [1.654, 9.484, 17.036], [4.488, 7.189, 24.458], [2.736, 7.237, 22.505], [9.748, 7.239, 22.506], [1.047, 1.14, 20.748], [7.986, 5.822, 22.987], [1.974, 6.579, 18.429], [2.734, 4.71, 22.703], [7.987, 0.572, 22.992], [4.489, 9.63, 24.517], [7.986, 9.632, 24.517], [0.989, 9.636, 24.522], [2.999, 2.324, 20.311], [5.135, 1.518, 15.224], [2.806, 0.626, 12.953], [0.316, 8.582, 19.736], [4.5, 9.889, 15.597], [0.717, 4.083, 16.923], [2.563, 8.67, 14.96], [0.411, 7.061, 15.888], [9.202, 8.7, 17.363], [4.955, 3.142, 20.194], [6.243, 9.841, 19.791], [0.242, 5.242, 15.59], [7.838, 4.737, 17.269], [6.263, 4.794, 14.91], [7.766, 2.547, 17.875], [9.667, 4.458, 12.584], [6.725, 8.756, 13.867], [9.719, 1.12, 11.297], [7.351, 2.693, 16.015], [1.133, 1.285, 17.116], [9.133, 8.645, 14.736]]}, "structure_after_r2SCAN": {"cell_angstrom": [10.5, 10.5, 30.0], "elements": "Si Si Si O O Si O Si O O O O O Si O Si O Si O O O Si O O Si O O O O O Si Si Si O Si Si O Si O O O O Si O Si O O O O O Si Si O O O Si Si O O O Si O O Si O O O O O O O O O O Hf O Hf Hf Hf O O Hf O O O O O O Hf Hf O Hf Hf O O Hf Hf O O Hf Hf Hf O O O Hf O Hf O Hf Hf O O O O O Hf O O Hf O O O O O O O O O O Hf O O O O O Hf O O Hf O O O Hf La O O O O La O O O O Ga O O Ga La O La O La La", "tags": "01111111100001010101110111110010001100111110011111000000000100001001011121112222112112211221212212122121211122121112112211112121121122212122222111111111111111111111", "positions_angstrom": [[6.223, 4.49, 6.847], [5.637, 4.37, 9.802], [6.723, 2.106, 11.866], [1.098, 5.079, 14.044], [0.466, 7.445, 11.101], [2.584, 5.385, 10.163], [1.271, 4.87, 9.369], [7.627, 4.685, 15.729], [9.009, 4.981, 14.936], [4.187, 0.811, 6.196], [7.568, 8.087, 6.298], [6.368, 3.982, 8.375], [7.666, 4.291, 6.099], [5.039, 6.094, 14.422], [9.73, 7.758, 7.779], [3.488, 10.31, 11.828], [4.166, 2.169, 8.39], [5.785, 8.382, 12.672], [9.373, 4.705, 8.033], [8.171, 2.663, 12.368], [0.563, 10.527, 14.235], [1.443, 1.351, 13.791], [4.89, 8.663, 6.651], [7.545, 7.492, 15.882], [9.474, 7.796, 11.663], [4.018, 4.699, 9.744], [6.339, 5.741, 10.332], [7.164, 0.691, 11.038], [3.679, 10.112, 8.49], [10.27, 10.38, 7.507], [7.582, 0.407, 9.416], [9.988, 9.17, 8.52], [6.169, 7.696, 7.107], [6.127, 0.39, 8.672], [6.911, 7.24, 10.138], [2.425, 5.71, 13.311], [9.416, 6.224, 5.75], [9.2, 7.764, 6.244], [9.892, 3.538, 10.492], [2.331, 5.14, 11.774], [8.493, 7.141, 10.516], [9.364, 9.353, 12.061], [1.673, 8.189, 10.326], [8.571, 9.499, 9.198], [10.389, 3.931, 9.046], [4.635, 7.304, 15.436], [8.654, 1.545, 9.198], [5.974, 3.145, 10.823], [2.708, 7.015, 9.907], [5.809, 1.785, 13.147], [9.216, 4.729, 6.403], [3.746, 9.859, 6.87], [6.428, 7.874, 8.73], [5.076, 3.48, 6.241], [2.205, 9.547, 6.329], [0.645, 10.102, 6.173], [0.906, 2.618, 6.504], [0.977, 9.071, 9.141], [0.717, 1.18, 5.701], [3.778, 5.127, 14.065], [3.995, 2.358, 6.77], [5.842, 6.102, 6.809], [2.51, 2.918, 6.378], [4.596, 0.791, 9.153], [4.258, 0.731, 10.735], [0.59, 2.769, 8.124], [10.373, 3.712, 5.827], [2.354, 9.379, 11.176], [10.183, 8.895, 5.478], [9.282, 6.95, 13.029], [4.446, 9.316, 12.674], [2.397, 7.293, 13.446], [9.599, 5.371, 22.713], [0.738, 6.667, 20.867], [6.219, 5.202, 20.398], [2.521, 2.391, 18.512], [0.85, 1.236, 23.006], [6.099, 9.145, 24.103], [2.595, 3.898, 24.106], [6.099, 10.618, 22.714], [4.559, 6.48, 20.913], [9.605, 2.35, 20.381], [6.098, 2.646, 22.521], [2.413, 4.935, 19.851], [9.064, 1.71, 18.351], [4.347, 2.601, 24.478], [0.849, 2.606, 24.479], [4.19, 1.406, 20.908], [6.016, 1.907, 20.223], [9.598, 3.9, 24.106], [2.6, 10.621, 22.72], [9.51, 7.806, 20.468], [6.096, 3.897, 24.105], [6.179, 6.556, 18.941], [0.849, 7.854, 24.479], [9.602, 9.149, 24.108], [7.551, 10.448, 18.134], [2.599, 2.649, 22.52], [6.327, 8.345, 11.172], [4.348, 1.234, 23.005], [4.346, 6.483, 22.999], [5.922, 8.889, 15.795], [6.102, 7.895, 22.516], [3.801, 8.649, 19.715], [7.844, 2.602, 24.477], [7.79, 7.22, 17.817], [7.865, 6.384, 20.953], [0.47, 8.568, 17.783], [7.85, 7.852, 24.472], [0.848, 6.488, 23.003], [5.702, 8.435, 19.943], [0.845, 5.048, 24.532], [7.894, 1.353, 20.925], [7.393, 3.665, 19.73], [9.683, 6.795, 18.598], [4.347, 5.043, 24.527], [0.74, 5.337, 18.78], [10.101, 4.06, 19.685], [9.605, 2.651, 22.522], [2.599, 9.147, 24.106], [2.138, 1.992, 15.096], [7.91, 8.645, 19.541], [0.549, 2.326, 12.863], [7.089, 10.585, 16.134], [7.847, 5.044, 24.528], [6.2, 8.754, 17.795], [9.601, 10.621, 22.719], [6.379, 1.805, 18.165], [5.498, 6.822, 13.043], [6.098, 5.368, 22.714], [2.703, 7.107, 20.281], [1.504, 9.962, 16.925], [4.35, 7.85, 24.472], [2.597, 7.898, 22.519], [9.609, 7.9, 22.52], [0.911, 1.727, 20.812], [7.847, 6.483, 23.001], [1.839, 7.125, 18.426], [2.595, 5.371, 22.717], [7.848, 1.233, 23.006], [4.351, 10.291, 24.53], [7.847, 10.293, 24.531], [0.851, 10.297, 24.536], [2.87, 2.92, 20.331], [5.418, 1.762, 15.326], [2.727, 0.703, 12.936], [0.175, 9.155, 19.665], [4.431, 10.181, 15.534], [0.646, 4.559, 16.96], [2.499, 9.03, 14.891], [0.323, 7.475, 15.857], [9.053, 9.19, 17.294], [4.828, 3.714, 20.154], [6.117, 10.384, 19.725], [0.201, 5.652, 15.558], [7.803, 5.133, 17.302], [6.23, 5.107, 14.982], [7.737, 3.112, 17.934], [9.725, 4.502, 12.584], [6.725, 9.007, 13.828], [9.736, 1.162, 11.239], [7.465, 3.077, 16.021], [1.023, 1.789, 17.089], [9.113, 8.871, 14.568]]}, "run_times": ["melt and quench of 2 cells with the learned potential PET-MAD, 64 runs (164 atoms): 2,234 to 7,259 s each on 4 vCPUs (AMD EPYC, Intel Xeon).", "r²SCAN relaxation, 128 runs (164 atoms): 120 to 1,363 s each on 16 vCPUs (AMD EPYC, Intel Xeon).", "HSE06 single point, 4 runs (164 atoms): 431 to 812 s each on 16 vCPUs (AMD EPYC, Intel Xeon)."]}